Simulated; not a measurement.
{"formula": "Ag2In2TeSe3", "space_group": "C2", "property": "point defect", "of": {"defect": "Ag vacancy"}, "method": {"name": "HSE06 supercell at one k-point, with the atoms held where r²SCAN+rVV10 left them after a search in PBEsol, and corrected for its size", "program": "VASP 6.6.1, with our DFT code for the band gap and the permittivities, and pydefect 0.10.1 for the correction"}, "notes": ["A shallow level's depth isn't the hybrid's own, since the model takes its mass and permittivity from the study in r²SCAN.", "The remaining notes are on the crystal's structure and ground state.", "r²SCAN+rVV10 puts Cu's and Ag's filled d levels too high, so such a compound's gap is typically 0.6 to 1.1 eV too narrow, and can close."], "caution": "Some of these results are doubtful; see the notes after them.", "structure": {"cell": {"a": 13.485, "b": 6.165, "c": 6.248, "beta": 116.81}, "sites": [["Ag", "4c", 0.1331, 0, 0.8679], ["In", "4c", 0.1272, 0.5196, 0.3848], ["Te", "2a", 0, 0.2526, 0], ["Se", "2b", 0, 0.7603, 0.5], ["Se", "4c", 0.2507, 0.2659, 0.7412]], "relaxed_in": "r²SCAN+rVV10", "starting_structure": "a calculated one from the Open Quantum Materials Database"}, "values": {"host_band_gap_eV": 0.93, "stable_charges": [0, -1], "transition_levels": [{"charges": "0/-1", "above_valence_band_eV": 0.05, "below_conduction_band_eV": 0.88, "kind": "shallow acceptor"}]}, "ground_state": {"method": "r²SCAN+rVV10", "program": "our DFT code", "energy_above_hull_meV_per_atom": 8, "magnetic_order": "none"}, "notes_on_the_results": {"notes": ["Charges from +1 to −1 were calculated, in a supercell of 48 atoms whose images lie 11.5 Å apart. There, at one mean-value k-point, away from Γ, VASP relaxed six defect structures with PBEsol, and then, with r²SCAN+rVV10, the best at each charge that the defect held. A relaxation stops, often at its first step in the second functional, once it is predicted to gain under 4 meV more in the first or 8 meV in the second, and that gain is counted. One that runs out of steps may have up to 50 meV left. The size correction (after Kumagai and Oba) uses a static permittivity of 10.2 to 10.9 by axis, from our DFT code's perturbation theory with r²SCAN. That functional gives this crystal a direct gap of only 0.44 eV, so the permittivity is a rough one, from a coarse k-mesh that avoids the points of high symmetry.", "VASP then ran HSE06 on two of the defect's structures and on the perfect cell, with the atoms held. Those are the states that were stable in r²SCAN or might become so, and the hybrid hasn't tested any other charge. The valence-band top is the perfect cell's highest level, moved by r²SCAN's step from its k-point to the true top, and the gap of 0.9 eV is HSE06's by our DFT code. These values leave out spin–orbit coupling, which narrows the ground state's gap by 0.08 eV.", "As the Fermi level rises through the gap, the defect's charge goes from 0 to −1. (0/−1) is shallow: no deeper state of its hole was found, and a hydrogen-like model with a calculated band mass of 0.39 free-electron masses binds it by roughly 0.049 eV. No positive state was found to be stable in the gap.", "Counting from the valence-band top, the study from r²SCAN+rVV10's energies, in the same gap, has (0/−1) shallow, about 0.049 eV from the valence-band top by a hydrogen-like model.", "At a charge of −1, its 3 nearest Se (at first 2.64 Å away) move about 0.2 Å inwards, and its nearest Te (at first 2.77 Å away) moves about 0.35 Å inwards.", "In HSE06 some of the charge is in a band at a charge of 0, so that state is left out.", "These further numbers aren't settled. A state at a charge of 0 isn't counted, since some of the charge is in a band. If it is counted, then by HSE06's own states, at 0 and −1, (0/−1) lies 0.02 eV above the valence-band top. The energy of so spread a hole depends on the cell. At its one k-point, the perfect crystal's highest filled level lies 0.18 eV below the valence-band top, and the hole gains up to 0.09 eV by exchange with itself."], "on_the_method": {"known_error": "This sort of defect wasn't checked systematically, but donors' levels deeper than 0.1 eV were 0.3 eV from measured ones on average, and anion vacancies' 0.5 eV."}}, "run_times": {"this_property": ["Our DFT code, r²SCAN single point, 2 runs (8 atoms): 10 s (36 k-points) and 22 s (180 k-points) on 4 vCPUs (AMD EPYC).", "Our DFT code, r²SCAN single point with band energies (8 atoms, 96 k-points, bands at 180 k-points): 14 s on 16 vCPUs (AMD EPYC).", "Our DFT code, r²SCAN single point with band energies, 3 runs (8 atoms, 96 k-points): from 13 s (bands at 6 k-points) to 16 s (bands at 15 k-points) on 4 vCPUs (AMD EPYC), summing to 43 s.", "Our DFT code, HSE06 single point with band energies (8 atoms, 75 k-points, bands at 1 k-point): 2.5 min on 16 vCPUs (AMD EPYC).", "Our DFT code, HSE06 single point (8 atoms, 75 k-points): 1.9 min on 16 vCPUs (AMD EPYC).", "Our DFT code, r²SCAN single point with band energies (8 atoms, 75 k-points, bands at 4 k-points): 13 s on 4 vCPUs (AMD EPYC).", "Our DFT code, r²SCAN DFPT permittivity and Born charges with their ground state (8 atoms, 32 k-points): 1.9 min on 16 vCPUs (AMD EPYC).", "Our DFT code, r²SCAN DFPT Γ-point phonons with their ground state (8 atoms, 32 k-points): 12 min on 16 vCPUs (AMD EPYC).", "pydefect, finite-size charge corrections, 6 runs: 2 s each on 4 vCPUs, summing to 12 s.", "Its runs, timed or not, include those on the perfect crystal, and the semilocal search for the defect's structures."]}}